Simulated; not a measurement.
{"formula": "BaS3O9", "space_group": "P2_1", "property": "large polarons", "method": {"name": "r²SCAN, by Fröhlich's model and Feynman's solution of it, from the band masses, the Born charges and the vibrations at Γ", "program": "dft", "known_error": "In our tests on six simple semiconductors and halides, the electrons' coupling lay within 20% of the value that follows from measurements in five (listed by Devreese, arXiv:cond-mat/0004497) and was half of it in CuCl (whose measured phonon we took from memory), and holes, edges of d or f bands and compounds of Pb, Bi or Po weren't tested."}, "notes": ["Masses are in electron masses, at the polar phonons' energy from each band edge, and α is the Fröhlich coupling. The model leaves out short-range forces, which can trap a carrier whatever its α.", "Here k is in the reciprocal vectors of the cell that is given.", "The remaining notes are on the crystal's structure and ground state.", "The gap in r²SCAN is typically 20 to 30% too narrow, by our tests."], "caution": "Some of these results are doubtful; see the notes after them.", "values": {"electron_frohlich_coupling": 17.2, "electron_polaron_binding_meV": null, "electron_polaron_mass_m_e": null, "hole_frohlich_coupling": 25.8, "hole_polaron_binding_meV": null, "hole_polaron_mass_m_e": null, "mean_longitudinal_polar_phonon_meV": 35}, "structure": {"cell": {"a": 8.088, "b": 7.867, "c": 7.592, "beta": 121.82}, "sites": [["Ba", "2a", 0.2745, 0, 0.3227], ["S", "2a", 0.1066, 0.136, 0.7299], ["S", "2a", 0.2145, 0.5145, 0.2502], ["S", "2a", 0.3748, 0.5221, 0.8743], ["O", "2a", 0.0718, 0.4971, 0.3401], ["O", "2a", 0.0903, 0.5546, 0.0325], ["O", "2a", 0.0181, 0.3013, 0.7036], ["O", "2a", 0.3081, 0.6905, 0.795], ["O", "2a", 0.166, 0.0966, 0.5864], ["O", "2a", 0.2503, 0.0945, 0.944], ["O", "2a", 0.3083, 0.3498, 0.2993], ["O", "2a", 0.3533, 0.6497, 0.3688], ["O", "2a", 0.4278, 0.4149, 0.7565]], "relaxed_in": "r²SCAN", "starting_structure": "a calculated one from the Alexandria database"}, "ground_state": {"method": "r²SCAN", "program": "dft", "energy_above_hull_meV_per_atom": 3, "magnetic_order": "none"}, "notes_on_the_results": {"notes": ["ε∞ is 2.44 and ε₀ is 6.38, and 1/ε∞ − 1/ε₀, as a mean over directions, is 0.251. The longitudinal polar modes that screen most lie between 14 and 162 meV. One mean stands for them only roughly.", "Electrons, at Γ: the conductivity mass is 8.9, and α uses ⟨√m⟩² = 10. Summed over the polar modes, α is 17.17, and with a mean phonon of 36 meV the length √(ħ/2mω) is 3.2 Å. The polaron is bound by 1210 meV, and its mass is 31000. With the band's anisotropy, the coupling is taken to add to the polaron's mass as α = 21.02 would in a round band. By direction and band, the masses run from about 5.9 to 33 or more, so one mass stands for them only roughly. The polaron's binding and mass count as no value, since so strongly coupled a carrier may well trap itself and hop, which a large polaron's model doesn't describe.", "Holes, at the zone-boundary point k = (0.5, 0, 0): the conductivity mass is 21, and α uses ⟨√m⟩² = 23. Summed over the polar modes, α is 25.81, and with a mean phonon of 35 meV the length √(ħ/2mω) is 2.2 Å. The polaron is bound by 2580 meV, and its mass is 200000. The polaron's binding and mass count as no value, since so strongly coupled a carrier may well trap itself and hop, which a large polaron's model doesn't describe.", "The remaining notes are on the crystal's structure and ground state.", "The crystal's relaxation moved far from the starting structure."]}, "run_times": {"this_property": ["r²SCAN DFPT Γ-point phonons, permittivity and Born charges with their ground state (26 atoms, 3×3×3 k-mesh, further k-points of its own for the field's response): 81 s on 16 vCPUs (AMD EPYC).", "r²SCAN single point with band energies, 2 runs (26 atoms, 3×3×3 k-mesh, bands at 105 k-points): 30 to 38 s each on 16 vCPUs (AMD EPYC).", "Together these used 40 vCPU-minutes."]}}